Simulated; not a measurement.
{"fragment": "SiIOC(CH3)(CHC(CH3)(O))", "formula": "SiC5H7O2I", "face": "PtSi(011)", "about": "Part of a network of reactions for the thermal atomic layer deposition of PtSi on itself. The slab was cut from the crystal at rev-vdW-DF2's lattice (a = 5.657, b = 3.626, c = 5.967 Å), and is 8.2 Å thick, with its lowest 50% of atoms held and Si outermost. In rev-vdW-DF2 it had the lowest surface energy of 37 endings of 9 low-index faces that aren't polar, each in its smallest cell, at chemical potentials midway between those of the film's equilibria with its two neighbouring solids. In rev-vdW-DF2's tests of this slab with Cl, CO and an adatom, a finer k-mesh than the energies' moved an energy of adsorption by up to 0.02 eV (1.4%), and more held layers by 0.11 eV (9.7%), where the percentages are of those energies' mean size.", "method": "Plane-wave PAW DFT. rev-vdW-DF2 made the structures and vibrations, from starts that learned potentials proposed, and r²SCAN+rVV10, optB88-vdW and RPBE are single points on those structures. optB88-vdW is close kin to rev-vdW-DF2, so their agreement shows little, and RPBE has no dispersion, so it binds large fragments too weakly. A star marks what is adsorbed. Each fragment is alone in its cell on a clean face, where a film that grows is crowded and rough. Energies are electronic, with no zero-point energy unless they say so. The slab is Pt48Si48, with its lowest 48 atoms held, in a cell of 1.58 nm² by 25 Å, with a dipole correction. Its k-mesh is 2×2 shifted for structures and 2×2 shifted for energies, which are extrapolated from a Gaussian smearing of 0.2 eV. Each energy had a search for lower electronic states. rev-vdW-DF2's also tested for a magnet, and the other methods have spin only where it found one. Free molecules and solids were relaxed in rev-vdW-DF2 too, in cells and meshes of their own, and each method has one cutoff for them and the slab. Atoms count as bonded within 1.22 times the sum of their covalent radii plus 0.1 Å, and hollows of different stacking aren't told apart. Wavenumbers are with the slab held still, so by the reduced mass the stretch of a bond to one of its atoms is too low, by up to about half where that atom is much the lighter.", "search": "The learned potential PET-MAD relaxed 112 starts, which were made by docking it at random sites. It then tried 96 changes to the lowest. Another learned potential relaxed 144 more starts. DFT relaxed 5 of the proposed structures.", "known_errors": ["Against 9 binding energies of H, O and small molecules on Ru, Rh and Ir, derived from measurements, the mean absolute error was 0.33 eV (29% of the mean size) in rev-vdW-DF2, 0.49 (43%) in r²SCAN+rVV10, 0.33 (29%) in optB88-vdW and 0.29 (25%) in RPBE. In rev-vdW-DF2, all of them were too strong. RPBE's error is mostly that of NH₃ and two alkanes, which it binds too weakly or not at all. In rev-vdW-DF2, 7 differences between them of over 0.2 eV (0.61 on average) were 25% off, and 100% had the right sign. So rev-vdW-DF2 missed our pass mark (0.2 eV and 25%, with differences under 50% off and 85% right in sign). Trends between faces are barely tested. No measured case had a halogen, a precursor or a large ligand, or was on Mo or a compound.", "A random 75 early fragments were searched again, about three times as hard and from another seed. In rev-vdW-DF2 that found a state over 0.1 eV lower (3% of a mean formation energy) in 6 of them, by at most 0.8 eV. The larger ones among them had had about 50 to 65 starts on PET-MAD, where later ones have 112."], "first_starts_that_became_something_else_on_PET-MAD": {"SiOC(CH3)(CHC(CH3)(O))* + I*": 8, "cyclo[C(CH3)CHC(CH3)OSiO]* + I*": 8, "cyclo[C(CH3)CHC(CH3)OSiIO]*": 5, "acac* + I* + Si*": 4, "others": 6}, "formation_energy_eV": {"reaction": "5 CH4(g) + 2 H2O(g) + SiH4(g) + HI(g) → SiIOC(CH3)(CHC(CH3)(O))* + 11 H2(g)", "rev-vdW-DF2": 1.44, "r²SCAN+rVV10": 1.62, "optB88-vdW": 1.26, "RPBE": 4.13, "range": "2.87 eV, 136% of their mean size (0.36 eV without RPBE)", "signs": "agree"}, "in_rev-vdW-DF2": {"bonded": "O to 1 Si; C to 1 Si; Si to 1 Pt and 1 Si", "bonds_to_the_slab_Å": {"O6–Si(s)": [1.67], "C9–Si(s)": [1.97], "Si15–Si(s)": [2.32], "Si15–Pt(s)": [2.42]}, "own_bonds_Å": {"C1–C5": 1.49, "C5–O6": 1.39, "C5–C7": 1.35, "C7–C9": 1.51, "C9–C10": 1.52, "C9–O14": 1.46, "O14–Si15": 1.67, "Si15–I16": 2.47}, "bader_charge_e": -1.02, "bader_charges_e": {"C1": 0.04, "C5": 0.47, "O6": -1.36, "C7": -0.04, "C9": -0.11, "C10": 0.03, "O14": -1.3, "Si15": 1.56, "I16": -0.46}, "work_function_eV": {"clean": 5.07, "with_it": 4.85}, "d_band_centre_of_the_bonded_atoms_when_clean_eV": -3.52, "largest_move_of_a_slab_atom_Å": 0.15, "poses_and_their_eV_above_it_on_the_structures_mesh": [["O to 1 Si; C to 1 Si; Si to 1 Pt and 1 Si", 0.0], ["O to 1 Si; C to 1 Si; Si to 1 Pt and 1 Si", 0.02], ["O to 1 Si; C to 1 Si; Si to 2 Pt; I to 1 Si", 0.08], ["O to 1 Si; C to 1 Si; Si to 2 Pt and 1 Si; I to 1 Si", 0.31]], "structure_Å": "C1 0.00 0.00 2.77; H2 0.92 0.28 3.31; H3 -0.67 -0.54 3.46; H4 0.26 -0.70 1.96; C5 -0.69 1.20 2.21; O6 -1.87 0.87 1.56; C7 -0.23 2.46 2.33; H8 0.71 2.53 2.88; C9 -0.76 3.81 1.90; C10 -2.06 4.21 2.58; H11 -2.85 3.49 2.32; H12 -2.38 5.21 2.25; H13 -1.93 4.21 3.67; O14 0.27 4.78 2.28; Si15 1.68 4.90 1.40; I16 3.56 4.31 2.90; Si(s) -2.06 0.75 -0.09; Si(s) -0.84 3.98 -0.05; Pt(s) 1.43 4.25 -0.92; Si(s) 1.64 6.77 0.04"}, "run_times": ["a search for a fragment's poses with the learned potential PET-MAD (112 atoms): 1,510 s on 16 vCPUs (AMD EPYC).", "relaxations with a learned potential, and not DFT (112 atoms): 30 s on one shared H100.", "rev-vdW-DF2 relaxation of a slab, 6 runs (96 to 112 atoms): 43 to 526 s each on 16 vCPUs (AMD EPYC, Intel Xeon).", "rev-vdW-DF2 single point on a slab, with a search for lower electronic states, 3 runs (96 to 112 atoms): 25 to 376 s each on 16 vCPUs (AMD EPYC).", "r²SCAN+rVV10 single point on a slab, with a search for lower electronic states, 2 runs (96 to 112 atoms): 137 to 240 s each on 16 vCPUs (AMD EPYC, Intel Xeon).", "optB88-vdW single point on a slab, with a search for lower electronic states, 2 runs (96 to 112 atoms): 42 to 475 s each on 16 vCPUs (AMD EPYC, Intel Xeon).", "RPBE single point on a slab, with a search for lower electronic states, 2 runs (96 to 112 atoms): 25 to 54 s each on 16 vCPUs (AMD EPYC, Intel Xeon).", "rev-vdW-DF2 force constants of an adsorbate by finite differences in the DFT code, 3 runs (112 atoms): 1,217 to 1,328 s each on 16 vCPUs (Intel Xeon)."]}